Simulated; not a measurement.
{"formula": "Cu3CdFe4O12", "space_group": "Im-3", "property": "magnetic ordering temperature, exchange couplings and magnons", "method": {"name": "r²SCAN linear response, with a classical Monte Carlo", "program": "The DFT code and UppASD 6.0.2"}, "notes": ["These values belong to the calculated collinear order, which may well not be the real one, and another order would have others.", "The spins are turned slightly, with all the electrons free to relax, and the energy is mapped on E = −Σ J e·e over pairs of unit vectors, so a positive J favours parallel spins.", "The response leaves out the U with which the crystal was relaxed.", "The model leaves out anisotropy, which can hold a collinear order against a small gain.", "The Curie–Weiss temperature is much rougher than an ordering temperature, and can have the wrong sign where couplings compete.", "A coupling's neighbours are the number of such pairs that an atom of its first site has, on average.", "The remaining notes are on the crystal's structure and ground state.", "r²SCAN+U can choose the wrong magnetic order, or give one to a crystal that really has none."], "caution": "Some of these results are doubtful; see the notes after them.", "values": {"curie_temperature_K": null, "mean_field_temperature_K": null, "curie_weiss_temperature_K": -313, "model_keeps_the_order": false, "magnon_bandwidth_meV": null, "mean_spins_with_what_they_induce_μB": {"Fe": 4.4}, "chief_couplings": [{"pair": "Fe–Fe", "distance_Å": 3.67, "neighbours": 3, "spins": "opposed", "J_meV": -27.5}, {"pair": "Fe–Fe", "distance_Å": 3.67, "neighbours": 3, "spins": "parallel", "J_meV": 11.6}, {"pair": "Fe–Fe", "distance_Å": 5.19, "neighbours": 12, "spins": "half opposed", "J_meV": {"from": -1.1, "to": 1.1}}, {"pair": "Fe–Fe", "distance_Å": 6.36, "neighbours": 1.5, "spins": "parallel", "J_meV": -1.4}, {"pair": "Fe–Fe", "distance_Å": 6.36, "neighbours": 6, "spins": "parallel", "J_meV": -0.8}, {"pair": "Fe–Fe", "distance_Å": 6.36, "neighbours": 0.5, "spins": "parallel", "J_meV": 0.4}, {"pair": "Fe–Fe", "distance_Å": 7.34, "neighbours": 3, "spins": "parallel", "J_meV": -7.4}, {"pair": "Fe–Fe", "distance_Å": 7.34, "neighbours": 1.5, "spins": "parallel", "J_meV": -2.8}, {"pair": "Fe–Fe", "distance_Å": 7.34, "neighbours": 1.5, "spins": "parallel", "J_meV": -0.4}, {"pair": "Fe–Fe", "distance_Å": 8.21, "neighbours": 24, "spins": "half opposed", "J_meV": {"from": -0.44, "to": 0.29}}]}, "structure": {"cell": {"a": 7.344}, "sites": [["Cu", "6b", 0, 0.5, 0.5], ["Cd", "2a", 0, 0, 0], ["Fe", "8c", 0.25, 0.25, 0.25], ["O", "24g", 0, 0.1698, 0.3131]], "relaxed_in": "r²SCAN+U (U = 3 eV on Cu and 2.5 eV on Fe)", "starting_structure": "a calculated one from the Open Quantum Materials Database"}, "ground_state": {"method": "r²SCAN+U", "program": "dft", "energy_above_hull_meV_per_atom": 74, "magnetic_order": "ferrimagnetic"}, "notes_on_the_results": {"notes": ["An oxide or a halide without a gap is often a false metal, whose couplings can be far from the real crystal's.", "In this calculation it is a metal. The moment on O (0.16 μB) counts as induced, and not as a spin. Induced moments are by Hirshfeld's partitioning.", "All of one atom's couplings add up to: Fe +89.0 meV. In such a sum each counts as positive where it favours this order. The model fades them out between 12 and 24 Å, and each sum is of the faded ones, though the chief couplings are given whole. Pairs that the crystal's symmetry relates have different couplings in this order, which no Heisenberg model on a rigid lattice would give. One cause may be that the order strains the cell, so that the pairs' lengths differ from those listed by up to 0.02 Å. The couplings are therefore averaged, and then add up to: Fe −33.8 meV. In the model, parallel spins lie 24 meV per spin above this order, with the structure held.", "Cooled in UppASD, the model ends in a spiral or canted state, 37 meV per spin below this order. In that state the Fe–Fe pairs at 3.67 Å that are parallel in this order have a mean cosine of −0.50, and the Fe–Fe pairs at 7.34 Å that are parallel in this order have a mean cosine of −0.50. That is for the averaged couplings. With those that were calculated, a small turn lowers this order's energy.", "In a classical Monte Carlo (UppASD) the cooled state orders at 70 K, against 153 K in mean field. Since that state isn't the collinear order that was calculated, neither of its temperatures is given as a value. Couplings from small turns may not hold so far from the calculated order, so they suggest only that turning some spins would lower it. In a ferrimagnet the Curie–Weiss temperature describes only the susceptibility far above the transition, and says little about the transition itself.", "The response is on a k-mesh of 512 points, with a smearing of 0.1 eV.", "A metal's distant couplings converge slowly. In our test on 142 metals of up to 16 atoms, by the force theorem, a k-mesh 1.5 times as fine, with the couplings faded out by 36 Å, changed the mean-field temperature by a median 1%. It changed those stiffnesses and magnon speeds that we would give as values by a median 3%, and one in ten by over 14%, and it reversed the order's stability against small turns in 9 of the metals.", "The remaining notes are on the crystal's structure and ground state.", "In its magnetic order, a distortion strains the crystal by up to 0.4% and shifts atoms by up to 0.02 Å, which is averaged out in the structure that is given.", "The crystal comes out as a metal with its U, which suits insulators: a U favours moments, and an order of charges or orbitals that would open a gap can be missed."]}, "run_times": {"this_property": ["r²SCAN single point (20 atoms, 80 k-points, spin-polarised, light settings): 31 s on 4 vCPUs (AMD EPYC).", "r²SCAN single point with exchange couplings (20 atoms, 8×8×8 k-mesh, spin-polarised): 12 min on 8 vCPUs (Intel Xeon).", "UppASD, classical Heisenberg Monte Carlo temperature scan with the model's ground state (4 spins and 2,388 couplings per cell, supercells of some thousands of spins): 16 min on 2 vCPUs (AMD EPYC).", "Together these used 2.2 vCPU-hours."]}}